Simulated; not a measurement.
{"series": "On surfaces of HfO₂ that end in a halide, a metal atom takes 4 NMe₂ in exchange for the surface's halide", "what_changes": "the face or the site", "about": "These values are gathered from the members' own records, and the series may have further members that aren't given here. A pair of members is compared in the methods that have both. The methods disagree on it if two put it in opposite orders, each by more than any stated margin, and it's otherwise too close to tell if one is within that margin. Signs are counted likewise. A percentage is null where the mean size is within the margin. Agreement between methods doesn't show that they're right.", "quantities": [{"quantity": "the energy to take up the last ligand from its acid, in eV", "methods_and_checks": ["A model of a step in thermal atomic layer etching. Materials and reagents are varied systematically, so this pair needn't be a known or workable etch. Each value is the energy of its equation's right side less the left, so a large positive one is a very unfavourable step. What isn't in square brackets is a gas. Each gas is the one written molecule, though some would condense or form dimers, as those of Al and Ga do strongly. Plane-wave PAW DFT, with no zero-point terms. Learned potentials proposed the structures, r²SCAN+rVV10 converged them, and any other method is a single point on those. RPBE has no dispersion term, so can put a state that dispersion binds, as it does a large adsorbed molecule, far too high. This sort missed our check against the temperatures at which chlorosilanes and TiCl₄ begin to etch fluoride powders, which tests only an order. Over 17 cases, the energy of an atom's whole removal from one flat face in r²SCAN+rVV10 put 28 of 38 like pairs (74%) in the measured order, where the mark was 75% and chance gives 50%. Those cases rest on seven slabs, and no other ligand or sort of surface was tested. With two or more ligands on the atom, one search alone can miss a far lower form. "], "members": [{"member": "amorphous HfO₂ with 6.7 F per nm²", "note": "[Hf with 3 NMe₂] + HNMe₂ → [Hf with 4 NMe₂] + HF. It starts from a rebuilt surface, 0.21 eV below the prepared one in r²SCAN+rVV10, in which the Hf atom has 5 F and 1 O as neighbours. An O and an F beside that atom have traded sites. With 4 NMe₂, 1 of the surface's own O has changed site. That state's energy includes this, on which the methods can differ much. NMe₂ is dimethylamide. By a learned potential, the surface with 4 NMe₂ on its Hf atom and 4 F fewer is metastable by about 0.8 eV. The whole face can rebuild to a lower form. Its own record lists a doubt.", "r²SCAN+rVV10": 2.49, "HSE06-D3(BJ)": 2.32, "rev-vdW-DF2": 2.21, "RPBE": 2.35, "ωB97M-V": 2.47}, {"member": "chlorinated monoclinic HfO₂(-111), with 9.2 Cl per nm²", "note": "[Hf with 3 NMe₂] + HNMe₂ → [Hf with 4 NMe₂] + HCl. It starts from a rebuilt surface, 0.76 eV below the prepared one in r²SCAN+rVV10, in which the Hf atom has already come out onto the surface, 3.2 Å from its site, and has 5 Cl and 1 O as neighbours. Some O and Cl have also changed sites. With 4 NMe₂, 1 of the surface's own O has changed site. That state's energy includes this, on which the methods can differ much. With 4 NMe₂, the Hf atom has moved 4.7 Å from its place in the rebuilt surface. NMe₂ is dimethylamide. Its own record lists a doubt.", "r²SCAN+rVV10": 1.58, "HSE06-D3(BJ)": 1.68, "rev-vdW-DF2": 1.5, "RPBE": 1.99, "ωB97M-V": 1.67}, {"member": "fluorinated monoclinic HfO₂(-111), with 18.3 F per nm²", "note": "[Hf with 3 NMe₂] + HNMe₂ → [Hf with 4 NMe₂] + HF. It starts from a rebuilt surface, 1.19 eV below the prepared one in r²SCAN+rVV10, in which the Hf atom has already come out onto the surface, 6.3 Å from its site, and has 6 F as neighbours. An O and an F have also traded sites 8 Å from that atom, which gives 0.2 eV of that gain. With 3 NMe₂, 1 of the surface's own O has changed site. That state's energy includes this, on which the methods can differ much. With 3 NMe₂, the Hf atom has moved 6.2 Å from its place in the rebuilt surface. With 4 NMe₂, 1 of the surface's own O has changed site. That state's energy includes this, on which the methods can differ much. With 4 NMe₂, the Hf atom has moved 6.2 Å from its place in the rebuilt surface. NMe₂ is dimethylamide. The whole face can rebuild to a lower form. Its own record lists a doubt.", "r²SCAN+rVV10": 1.34, "HSE06-D3(BJ)": 1.25, "rev-vdW-DF2": 1.29, "ωB97M-V": 1.26}]}, {"quantity": "the energy for the atom to leave with its ligands, in eV", "methods_and_checks": ["A model of a step in thermal atomic layer etching. Materials and reagents are varied systematically, so this pair needn't be a known or workable etch. Each value is the energy of its equation's right side less the left, so a large positive one is a very unfavourable step. What isn't in square brackets is a gas. Each gas is the one written molecule, though some would condense or form dimers, as those of Al and Ga do strongly. Plane-wave PAW DFT, with no zero-point terms. Learned potentials proposed the structures, r²SCAN+rVV10 converged them, and any other method is a single point on those. RPBE has no dispersion term, so can put a state that dispersion binds, as it does a large adsorbed molecule, far too high. This sort missed our check against the temperatures at which chlorosilanes and TiCl₄ begin to etch fluoride powders, which tests only an order. Over 17 cases, the energy of an atom's whole removal from one flat face in r²SCAN+rVV10 put 28 of 38 like pairs (74%) in the measured order, where the mark was 75% and chance gives 50%. Those cases rest on seven slabs, and no other ligand or sort of surface was tested. With two or more ligands on the atom, one search alone can miss a far lower form. "], "members": [{"member": "amorphous HfO₂ with 6.7 F per nm²", "note": "[Hf with 4 NMe₂] → [vacancy] + Hf(NMe₂)₄. It starts from a rebuilt surface, 0.21 eV below the prepared one in r²SCAN+rVV10, in which the Hf atom has 5 F and 1 O as neighbours. An O and an F beside that atom have traded sites. With 4 NMe₂, 1 of the surface's own O has changed site. That state's energy includes this, on which the methods can differ much. Around the vacancy, 1 of the surface's own O has changed site. That state's energy includes this, on which the methods can differ much. By a learned potential, the surface with 4 NMe₂ on its Hf atom and 4 F fewer is metastable by about 0.8 eV. The whole face can rebuild to a lower form. Its own record lists a doubt.", "r²SCAN+rVV10": 3.78, "HSE06-D3(BJ)": 3.76, "rev-vdW-DF2": 3.07, "RPBE": 0.32, "ωB97M-V": 4.07}, {"member": "chlorinated monoclinic HfO₂(-111), with 9.2 Cl per nm²", "note": "[Hf with 4 NMe₂] → [vacancy] + Hf(NMe₂)₄. It starts from a rebuilt surface, 0.76 eV below the prepared one in r²SCAN+rVV10, in which the Hf atom has already come out onto the surface, 3.2 Å from its site, and has 5 Cl and 1 O as neighbours. Some O and Cl have also changed sites. With 4 NMe₂, 1 of the surface's own O has changed site. That state's energy includes this, on which the methods can differ much. With 4 NMe₂, the Hf atom has moved 4.7 Å from its place in the rebuilt surface. Around the vacancy, 1 of the surface's own O has changed site. That state's energy includes this, on which the methods can differ much. Its own record lists a doubt.", "r²SCAN+rVV10": 1.98, "HSE06-D3(BJ)": 2.1, "rev-vdW-DF2": 1.45, "ωB97M-V": 2.23}, {"member": "fluorinated monoclinic HfO₂(-111), with 18.3 F per nm²", "note": "[Hf with 4 NMe₂] → [vacancy] + Hf(NMe₂)₄. It starts from a rebuilt surface, 1.19 eV below the prepared one in r²SCAN+rVV10, in which the Hf atom has already come out onto the surface, 6.3 Å from its site, and has 6 F as neighbours. An O and an F have also traded sites 8 Å from that atom, which gives 0.2 eV of that gain. With 4 NMe₂, 1 of the surface's own O has changed site. That state's energy includes this, on which the methods can differ much. With 4 NMe₂, the Hf atom has moved 6.2 Å from its place in the rebuilt surface. The whole face can rebuild to a lower form. Its own record lists a doubt.", "r²SCAN+rVV10": 3.39, "HSE06-D3(BJ)": 3.14, "rev-vdW-DF2": 2.47, "RPBE": -1.24, "ωB97M-V": 3.65}]}, {"quantity": "the energy of the whole removal from this site, in eV", "methods_and_checks": ["A model of a step in thermal atomic layer etching. Materials and reagents are varied systematically, so this pair needn't be a known or workable etch. Each value is the energy of its equation's right side less the left, so a large positive one is a very unfavourable step. What isn't in square brackets is a gas. Each gas is the one written molecule, though some would condense or form dimers, as those of Al and Ga do strongly. Plane-wave PAW DFT, with no zero-point terms. Learned potentials proposed the structures, r²SCAN+rVV10 converged them, and any other method is a single point on those. RPBE has no dispersion term, so can put a state that dispersion binds, as it does a large adsorbed molecule, far too high. This sort missed our check against the temperatures at which chlorosilanes and TiCl₄ begin to etch fluoride powders, which tests only an order. Over 17 cases, the energy of an atom's whole removal from one flat face in r²SCAN+rVV10 put 28 of 38 like pairs (74%) in the measured order, where the mark was 75% and chance gives 50%. Those cases rest on seven slabs, and no other ligand or sort of surface was tested. With two or more ligands on the atom, one search alone can miss a far lower form. "], "members": [{"member": "amorphous HfO₂ with 6.7 F per nm²", "note": "[surface] + 4 HNMe₂ → [vacancy] + Hf(NMe₂)₄ + 4 HF. It starts from a rebuilt surface, 0.21 eV below the prepared one in r²SCAN+rVV10, in which the Hf atom has 5 F and 1 O as neighbours. An O and an F beside that atom have traded sites. Around the vacancy, 1 of the surface's own O has changed site. That state's energy includes this, on which the methods can differ much. The whole face can rebuild to a lower form. Its own record lists a doubt.", "r²SCAN+rVV10": 9.3, "HSE06-D3(BJ)": 8.77, "rev-vdW-DF2": 8.19, "RPBE": 7.18, "ωB97M-V": 9.38}, {"member": "chlorinated monoclinic HfO₂(-111), with 9.2 Cl per nm²", "note": "[surface] + 4 HNMe₂ → [vacancy] + Hf(NMe₂)₄ + 4 HCl. It starts from a rebuilt surface, 0.76 eV below the prepared one in r²SCAN+rVV10, in which the Hf atom has already come out onto the surface, 3.2 Å from its site, and has 5 Cl and 1 O as neighbours. Some O and Cl have also changed sites. Around the vacancy, 1 of the surface's own O has changed site. That state's energy includes this, on which the methods can differ much. Its own record lists a doubt.", "r²SCAN+rVV10": 6.29, "HSE06-D3(BJ)": 6.54, "rev-vdW-DF2": 5.57, "RPBE": 4.33, "ωB97M-V": 6.48}, {"member": "fluorinated monoclinic HfO₂(-111), with 18.3 F per nm²", "note": "[surface] + 4 HNMe₂ → [vacancy] + Hf(NMe₂)₄ + 4 HF. It starts from a rebuilt surface, 1.19 eV below the prepared one in r²SCAN+rVV10, in which the Hf atom has already come out onto the surface, 6.3 Å from its site, and has 6 F as neighbours. An O and an F have also traded sites 8 Å from that atom, which gives 0.2 eV of that gain. The whole face can rebuild to a lower form. Its own record lists a doubt.", "r²SCAN+rVV10": 7.55, "HSE06-D3(BJ)": 7.09, "rev-vdW-DF2": 6.75, "RPBE": 6.24, "ωB97M-V": 7.58}], "agreement": {"margin": 0.03, "all methods but RPBE": {"on_each_member's_sign": {"agree": 3, "disagree": 0}, "on_each_pair's_order": {"agree": 3, "disagree": 0}}, "all methods": {"on_each_member's_sign": {"agree": 3, "disagree": 0}, "on_each_pair's_order": {"agree": 3, "disagree": 0}}, "HSE06-D3(BJ) against r²SCAN+rVV10": {"on_each_member's_sign": {"agree": 3, "disagree": 0}, "on_each_pair's_order": {"agree": 3, "disagree": 0}, "mean_difference": -0.247, "mean_absolute_difference_as_percent_of_the_mean_size": 5.4, "mean_absolute_difference_in_changes_between_members_as_percent_of_their_mean_size": 25.9}, "rev-vdW-DF2 against r²SCAN+rVV10": {"on_each_member's_sign": {"agree": 3, "disagree": 0}, "on_each_pair's_order": {"agree": 3, "disagree": 0}, "mean_difference": -0.877, "mean_absolute_difference_as_percent_of_the_mean_size": 11.4, "mean_absolute_difference_in_changes_between_members_as_percent_of_their_mean_size": 13.0}, "ωB97M-V against r²SCAN+rVV10": {"on_each_member's_sign": {"agree": 3, "disagree": 0}, "on_each_pair's_order": {"agree": 3, "disagree": 0}, "mean_difference": 0.1, "mean_absolute_difference_as_percent_of_the_mean_size": 1.3, "mean_absolute_difference_in_changes_between_members_as_percent_of_their_mean_size": 5.3}, "RPBE against r²SCAN+rVV10": {"on_each_member's_sign": {"agree": 3, "disagree": 0}, "on_each_pair's_order": {"agree": 3, "disagree": 0}, "mean_absolute_difference_as_percent_of_the_mean_size": 23.3, "mean_absolute_difference_in_changes_between_members_as_percent_of_their_mean_size": 26.9}}}, {"quantity": "the energy to take up the last ligand from another reagent, in eV", "methods_and_checks": ["A model of a step in thermal atomic layer etching. Materials and reagents are varied systematically, so this pair needn't be a known or workable etch. Each value is the energy of its equation's right side less the left, so a large positive one is a very unfavourable step. What isn't in square brackets is a gas. Each gas is the one written molecule, though some would condense or form dimers, as those of Al and Ga do strongly. Plane-wave PAW DFT, with no zero-point terms. Learned potentials proposed the structures, r²SCAN+rVV10 converged them, and any other method is a single point on those. RPBE has no dispersion term, so can put a state that dispersion binds, as it does a large adsorbed molecule, far too high. This sort missed our check against the temperatures at which chlorosilanes and TiCl₄ begin to etch fluoride powders, which tests only an order. Over 17 cases, the energy of an atom's whole removal from one flat face in r²SCAN+rVV10 put 28 of 38 like pairs (74%) in the measured order, where the mark was 75% and chance gives 50%. Those cases rest on seven slabs, and no other ligand or sort of surface was tested. With two or more ligands on the atom, one search alone can miss a far lower form. "], "members": [{"member": "amorphous HfO₂ with 6.7 F per nm²", "note": "[Hf with 3 NMe₂] + Ga(NMe₂)₃ → [Hf with 4 NMe₂] + GaF(NMe₂)₂. It starts from a rebuilt surface, 0.21 eV below the prepared one in r²SCAN+rVV10, in which the Hf atom has 5 F and 1 O as neighbours. An O and an F beside that atom have traded sites. With 4 NMe₂, 1 of the surface's own O has changed site. That state's energy includes this, on which the methods can differ much. By a learned potential, the surface with 4 NMe₂ on its Hf atom and 4 F fewer is metastable by about 0.8 eV. The whole face can rebuild to a lower form. Its own record lists a doubt.", "r²SCAN+rVV10": 1.75, "HSE06-D3(BJ)": 1.63, "rev-vdW-DF2": 1.52, "RPBE": 1.44, "ωB97M-V": 1.77}, {"member": "fluorinated monoclinic HfO₂(-111), with 18.3 F per nm²", "note": "[Hf with 3 NMe₂] + Ga(NMe₂)₃ → [Hf with 4 NMe₂] + GaF(NMe₂)₂. It starts from a rebuilt surface, 1.19 eV below the prepared one in r²SCAN+rVV10, in which the Hf atom has already come out onto the surface, 6.3 Å from its site, and has 6 F as neighbours. An O and an F have also traded sites 8 Å from that atom, which gives 0.2 eV of that gain. With 3 NMe₂, 1 of the surface's own O has changed site. That state's energy includes this, on which the methods can differ much. With 3 NMe₂, the Hf atom has moved 6.2 Å from its place in the rebuilt surface. With 4 NMe₂, 1 of the surface's own O has changed site. That state's energy includes this, on which the methods can differ much. With 4 NMe₂, the Hf atom has moved 6.2 Å from its place in the rebuilt surface. The whole face can rebuild to a lower form. Its own record lists a doubt.", "r²SCAN+rVV10": 0.61, "HSE06-D3(BJ)": 0.57, "rev-vdW-DF2": 0.6, "ωB97M-V": 0.57}]}, {"quantity": "the energy of the whole removal from this site by that reagent, in eV", "methods_and_checks": ["A model of a step in thermal atomic layer etching. Materials and reagents are varied systematically, so this pair needn't be a known or workable etch. Each value is the energy of its equation's right side less the left, so a large positive one is a very unfavourable step. What isn't in square brackets is a gas. Each gas is the one written molecule, though some would condense or form dimers, as those of Al and Ga do strongly. Plane-wave PAW DFT, with no zero-point terms. Learned potentials proposed the structures, r²SCAN+rVV10 converged them, and any other method is a single point on those. RPBE has no dispersion term, so can put a state that dispersion binds, as it does a large adsorbed molecule, far too high. This sort missed our check against the temperatures at which chlorosilanes and TiCl₄ begin to etch fluoride powders, which tests only an order. Over 17 cases, the energy of an atom's whole removal from one flat face in r²SCAN+rVV10 put 28 of 38 like pairs (74%) in the measured order, where the mark was 75% and chance gives 50%. Those cases rest on seven slabs, and no other ligand or sort of surface was tested. With two or more ligands on the atom, one search alone can miss a far lower form. "], "members": [{"member": "amorphous HfO₂ with 6.7 F per nm²", "note": "[surface] + 4 Ga(NMe₂)₃ → [vacancy] + Hf(NMe₂)₄ + 4 GaF(NMe₂)₂. It starts from a rebuilt surface, 0.21 eV below the prepared one in r²SCAN+rVV10, in which the Hf atom has 5 F and 1 O as neighbours. An O and an F beside that atom have traded sites. Around the vacancy, 1 of the surface's own O has changed site. That state's energy includes this, on which the methods can differ much. The whole face can rebuild to a lower form. Its own record lists a doubt.", "r²SCAN+rVV10": 6.36, "HSE06-D3(BJ)": 6.04, "rev-vdW-DF2": 5.42, "RPBE": 3.54, "ωB97M-V": 6.59}, {"member": "fluorinated monoclinic HfO₂(-111), with 18.3 F per nm²", "note": "[surface] + 4 Ga(NMe₂)₃ → [vacancy] + Hf(NMe₂)₄ + 4 GaF(NMe₂)₂. It starts from a rebuilt surface, 1.19 eV below the prepared one in r²SCAN+rVV10, in which the Hf atom has already come out onto the surface, 6.3 Å from its site, and has 6 F as neighbours. An O and an F have also traded sites 8 Å from that atom, which gives 0.2 eV of that gain. The whole face can rebuild to a lower form. Its own record lists a doubt.", "r²SCAN+rVV10": 4.61, "HSE06-D3(BJ)": 4.36, "rev-vdW-DF2": 3.98, "RPBE": 2.59, "ωB97M-V": 4.79}], "agreement": {"margin": 0.03, "all methods but RPBE": {"on_each_member's_sign": {"agree": 2, "disagree": 0}, "on_each_pair's_order": {"agree": 1, "disagree": 0}}, "all methods": {"on_each_member's_sign": {"agree": 2, "disagree": 0}, "on_each_pair's_order": {"agree": 1, "disagree": 0}}, "HSE06-D3(BJ) against r²SCAN+rVV10": {"on_each_member's_sign": {"agree": 2, "disagree": 0}, "on_each_pair's_order": {"agree": 1, "disagree": 0}, "mean_difference": -0.285, "mean_absolute_difference_as_percent_of_the_mean_size": 5.2, "mean_absolute_difference_in_changes_between_members_as_percent_of_their_mean_size": 4.0}, "rev-vdW-DF2 against r²SCAN+rVV10": {"on_each_member's_sign": {"agree": 2, "disagree": 0}, "on_each_pair's_order": {"agree": 1, "disagree": 0}, "mean_difference": -0.785, "mean_absolute_difference_as_percent_of_the_mean_size": 14.3, "mean_absolute_difference_in_changes_between_members_as_percent_of_their_mean_size": 17.7}, "ωB97M-V against r²SCAN+rVV10": {"on_each_member's_sign": {"agree": 2, "disagree": 0}, "on_each_pair's_order": {"agree": 1, "disagree": 0}, "mean_difference": 0.205, "mean_absolute_difference_as_percent_of_the_mean_size": 3.7, "mean_absolute_difference_in_changes_between_members_as_percent_of_their_mean_size": 2.9}, "RPBE against r²SCAN+rVV10": {"on_each_member's_sign": {"agree": 2, "disagree": 0}, "on_each_pair's_order": {"agree": 1, "disagree": 0}, "mean_difference": -2.42, "mean_absolute_difference_as_percent_of_the_mean_size": 44.1, "mean_absolute_difference_in_changes_between_members_as_percent_of_their_mean_size": 45.7}}}]}